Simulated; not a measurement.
{"formula": "Cu2ZrSe2S", "space_group": "C2/m", "property": "orbital make-up of the electronic states", "method": {"name": "r²SCAN, with Löwdin's projections of the states", "program": "our DFT code", "known_error": "In our tests on 61 crystals, our DFT code and VASP agreed within 0.05 eV on a centre and 1 point on a share nine times in ten, but another choice of orbitals often changes a share by 10 to 60% of itself, and typically moves a centre by 0.1 eV, or by 0.3 for an early metal's d and 0.7 for a metal's p."}, "notes": ["Our DFT code projects the states on free atoms' orbitals, made orthogonal by Löwdin's method, and our own script averages over energy, so counts and shares are approximate.", "A shell's centre is the mean energy of the middle 80% of its filled states, over all its element's atoms, and its marks are the means around their 10% and 90% points. Its count includes its share of the bonds, so a formally empty shell has one too.", "Energies are from the valence-band top, and states are counted down to −12 eV, or −17 for Zr 4d, Se 4p and S 3p. A shell may have gaps between its marks, so its centre is a mean and needn't be a level. Weight in a distant band can pull a mark far out, and the centre too.", "The shares of the highest filled and the lowest empty state are means over any states that are degenerate with them. Those within 0.3 eV can differ, since a flatter band nearby can outweigh that state.", "The rest of the states lies in shells that aren't named, such as most elements' outer s, or in no orbital, as between the atoms. Most metals' empty p shells aren't projected on, so their neighbours' counts and shares take in part of that weight.", "These states are calculated without spin–orbit coupling, which would split Se 4p.", "The remaining notes are on the crystal's structure and ground state.", "r²SCAN puts Cu's and Ag's filled d levels too high, so such a compound's gap is typically 0.6 to 1.1 eV too narrow, and can close."], "structure": {"cell": {"a": 18.924, "b": 3.849, "c": 6.81, "beta": 96.5}, "sites": [["Cu", "4i", 0.0419, 0, 0.1677], ["Cu", "4i", 0.2906, 0, 0.5628], ["Zr", "4i", 0.3558, 0, 0.9564], ["Se", "4i", 0.2459, 0, 0.2183], ["Se", "4i", 0.4182, 0, 0.6383], ["S", "4i", 0.083, 0, 0.8566]], "relaxed_in": "r²SCAN", "starting_structure": "a calculated one from the Open Quantum Materials Database"}, "values": {"filled_shells": {"Cu 3d": {"electrons_per_atom": 9.7, "centre_eV": -2.43, "lower_mark_eV": -4.0, "upper_mark_eV": -1.1}, "Zr 4d": {"electrons_per_atom": 2.8, "centre_eV": null, "lower_mark_eV": null, "upper_mark_eV": -0.9}, "Se 4p": {"electrons_per_atom": 4.7, "centre_eV": -3.35, "lower_mark_eV": -5.5, "upper_mark_eV": -0.8}, "S 3p": {"electrons_per_atom": 4.7, "centre_eV": -3.83, "lower_mark_eV": -5.4, "upper_mark_eV": -1.3}}, "shares_within_0.3_eV_of_the_valence_band_top_percent": {"Se 4p": 45, "Cu 3d": 36, "Zr 4d": 9, "S 3p": 7, "the rest": 3}, "shares_within_0.3_eV_of_the_conduction_band_bottom_percent": {"Zr 4d": 70, "S 3p": 8, "Se 4p": 5, "Cu 3d": 5, "the rest": 12}, "shares_of_the_highest_filled_state_percent": {"Se 4p": 54, "Cu 3d": 28, "S 3p": 8, "Zr 4d": 8, "the rest": 1}, "shares_of_the_lowest_empty_state_percent": {"Zr 4d": 73, "S 3p": 9, "Cu 3d": 3, "Se 4p": 2, "the rest": 12}}, "ground_state": {"method": "r²SCAN", "program": "our DFT code", "energy_above_hull_meV_per_atom": 0, "magnetic_order": "none"}, "notes_on_the_results": {"notes": ["Part of Zr 4d lies far down, among the s bands, which pull its lower mark down to −9.3 eV, and can pull its centre too, which comes out at −3.42 eV, so neither is given as a value."]}, "run_times": {"this_property": ["Our DFT code, r²SCAN single point with density of states (12 atoms, 320 k-points, 1,800-point k-mesh for the density of states): 81 s on 16 vCPUs (AMD EPYC)."]}}